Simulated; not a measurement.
{"formula": "V2FePt8", "space_group": "C2/m", "property": "Bader charges", "method": {"name": "r²SCAN, with Bader's analysis of the density", "program": "our DFT code", "known_error": "In our tests on over 100 crystals, our DFT code's and VASP's mean charges of an element differed by 0.01 e in the median, and by about 0.3 e at most, in perchlorates, where our DFT code's match a calculation with all the electrons."}, "notes": ["Sites are numbered by element in the order of the structure's list, and are given only where an element's atoms differ by 0.05 e or more.", "A Bader charge is not an oxidation state: in a salt it's usually smaller, and in an alloy it also counts how the atoms share the space.", "Our own script averages the atoms' charges, and gives any maximum of the density on a bond between two like atoms of a non-metal or metalloid to those atoms.", "Electrons between the atoms, as in an electride, count as an atom's unless the density has a maximum there.", "The values leave out spin–orbit coupling.", "The remaining notes are on the crystal's structure and ground state.", "r²SCAN puts the magnetic metals Cr, Fe and Co too low in energy beside many of their compounds, so one that has been made can seem unstable, most of all where that element is among its competing phases.", "r²SCAN can give a metal moments that are too large, or that the real one lacks, and can choose the wrong order."], "caution": "The crystal's structure or ground state is in some doubt; see the notes after the results.", "values": {"mean_charges_e": {"V": 1.38, "Fe": 0.98, "Pt": -0.47}, "charges_of_unlike_sites_e": {"Pt1": -0.52, "Pt2": -0.45, "Pt3": -0.53, "Pt4": -0.37}, "mean_basin_volumes_Å3": {"V": 9.0, "Fe": 9.8, "Pt": 16.7}}, "structure": {"cell": {"a": 13.98, "b": 3.9, "c": 6.164, "beta": 105.61}, "sites": [["V", "4i", 0.2768, 0, 0.3535], ["Fe", "2a", 0, 0, 0], ["Pt", "4i", 0.0992, 0, 0.4556], ["Pt", "4i", 0.1804, 0, 0.9177], ["Pt", "4i", 0.3561, 0, 0.8006], ["Pt", "4i", 0.4547, 0, 0.2669]], "relaxed_in": "r²SCAN", "starting_structure": "a calculated one from the Alexandria database"}, "ground_state": {"method": "r²SCAN", "program": "our DFT code", "energy_above_hull_meV_per_atom": 48, "magnetic_order": "ferrimagnetic", "kind_of_order_is_decided_in_this_method": false}, "notes_on_the_results": {"notes": ["The remaining notes are on the crystal's structure and ground state.", "The magnetic order is undecided, since the lowest states are too close to rank with confidence."]}, "run_times": {"this_property": ["Our DFT code, r²SCAN single point with Bader charges (11 atoms, 588 k-points, spin-polarised): 79 s on 16 vCPUs (AMD EPYC)."]}}